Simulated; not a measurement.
{"formula": "K2Pu2Cl7", "space_group": "Cmmm", "property": "magnetic ground state among collinear orders", "method": {"name": "r²SCAN+rVV10", "program": "dft", "known_error": "On compounds of Ce, Yb and the actinides in our tests, it told rightly whether a magnet has a net moment or is an antiferromagnet in 29 of 41, and gave moments to 30 of 43 that have no magnetic order."}, "notes": ["The moments are spins alone, and a site's is that within a sphere whose radius is about 0.4 of its atom's shortest bond.", "The values with spin–orbit coupling rest on a further run, with no atom moved and the spins started along c. All the others leave it out. A small change in an actinide's spin doesn't show that the coupling matters little.", "The polarisation is averaged over about 0.1 eV.", "A partly filled 5f shell has several states in r²SCAN, and a calculation can end in one that is up to 0.1 eV per atom above the lowest, with another gap and another ranking of the magnetic orders. In our tests, r²SCAN's volumes for metals with moments on plutonium ran from 6% too small to 10% too large. In our tests, r²SCAN put plutonium's dihalides, Pu₂Cl₅ and Pu₂Br₅ 50 to 150 meV per atom below mixtures of the metal and the trihalide. That is doubtful, since a study of the phase diagram of Pu and PuCl₃ found no lower chloride (Los Alamos report LADC-5728).", "The moments on plutonium are the spins alone, without the orbital moment, which opposes the spin and is usually as large or larger. The real moments on plutonium, and their order, may be quite different, and in many such metals they vanish. With five 5f electrons plutonium's real moment is about 1 μB at most, and with six it is zero, so a larger spin here doesn't mean a larger real moment.", "Without a U, r²SCAN+rVV10 can turn an insulating oxide or halide with moments into a metal.", "r²SCAN+rVV10 can give a metal moments that are too large, or that the real one lacks, and can choose the wrong order."], "caution": "Some of these results are doubtful; see the notes after them.", "values": {"magnetic_order": "ferromagnetic", "kind_of_order_is_decided_in_this_method": false, "net_moment_μB_per_formula_unit": 11.0, "magnetisation_T": 0.39, "site_moments_μB": {"Pu": 5.14}, "spin_polarisation_at_fermi_level_percent": 100, "whole_band_gap_of_the_insulating_spin_eV": 5.12, "with_spin_orbit": {"sizes_of_spin_moments_μB": {"Pu": 4.98}, "net_spin_moment_μB_per_formula_unit": 10.72}, "without_it_on_the_same_k_points": {"sizes_of_spin_moments_μB": {"Pu": 5.14}, "net_spin_moment_μB_per_formula_unit": 11.0}, "list_of_orders": [{"order": "parallel spins", "energy_meV_per_magnetic_atom": 0}, {"order": "spins opposed in none of the Pu–Pu pairs at 4.52 Å, none at 4.58 Å, none at 5.78 Å and all at 7.15 Å", "energy_meV_per_magnetic_atom": 0.1}, {"order": "spins opposed in half of the Pu–Pu pairs at 4.52 Å, none at 4.58 Å, none at 5.78 Å and all at 7.15 Å", "energy_meV_per_magnetic_atom": 7.3}, {"order": "spins opposed in none of the Pu–Pu pairs at 4.52 Å, all at 4.58 Å, all at 5.78 Å and none at 7.15 Å", "energy_meV_per_magnetic_atom": 8.5}]}, "structure": {"cell": {"a": 8.965, "b": 10.358, "c": 7.147}, "sites": [["K", "4g", 0.2625, 0, 0], ["Pu", "4j", 0, 0.2209, 0.5], ["Cl", "2c", 0.5, 0, 0.5], ["Cl", "4k", 0, 0, 0.2658], ["Cl", "8m", 0.25, 0.25, 0.2545]], "relaxed_in": "r²SCAN+rVV10", "starting_structure": "a calculated one from the Alexandria database"}, "ground_state": {"method": "r²SCAN+rVV10", "program": "dft", "energy_above_hull_meV_per_atom": 34}, "notes_on_the_results": {"notes": ["By their coarse meshes of k-points, the list's energies can be several meV off.", "The magnetic order is undecided, since the lowest states are too close to rank with confidence. One of them has opposed spins and no net moment, and the values are for another. The pairs that Cl bridges at over 140° are Pu–Cl–Pu at 5.78 Å (180°).", "This is the lowest state found from 13 collinear starts. The list's distances and energies, per Pu, are from rougher runs with fewer k-points, on the structure relaxed from parallel spins. With the full k-points, and relaxed only where that promised a gain, the best other state lies 0.1 meV per Pu higher. The list leaves out further states, from +8.7 up.", "It is a half-metal, with its gap in the minority spin. DFT can miss strong correlation in the 5f bands of plutonium, so the real states at the Fermi level may be quite different."]}}